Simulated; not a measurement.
{"formula": "MoMn2", "space_group": "P6_3/mmc", "property": "a calculation that gave no result", "of": {"calculation": "magnetocrystalline anisotropy", "settings": {"functional": "r2SCAN", "self-consistent": false}}, "method": {"name": "magnetocrystalline anisotropy, for the crystal as relaxed in r²SCAN", "program": "dft"}, "notes": ["The remaining notes are on the crystal's structure and ground state.", "r²SCAN can give a metal moments that are too large, or that the real one lacks, and can choose the wrong order."], "caution": "The crystal's structure or ground state is in some doubt; see the notes after the results.", "structure": {"cell": {"a": 4.901, "c": 7.805}, "sites": [["Mo", "4f", "1/3", "2/3", 0.0742], ["Mn", "2a", 0, 0, 0], ["Mn", "6h", 0.8269, 0.6538, 0.25]], "relaxed_in": "r²SCAN", "starting_structure": "a calculated one from the Open Quantum Materials Database"}, "ground_state": {"method": "r²SCAN", "program": "dft", "energy_above_hull_meV_per_atom": 99, "magnetic_order": "antiferromagnetic"}, "notes_on_the_results": {"notes": ["The anisotropy is not settled, since the spins' response to spin–orbit coupling comes out unstable. An unstable response may be the method's fault, or the calculated collinear order may be no minimum.", "The remaining notes are on the crystal's structure and ground state.", "A non-collinear magnetic order, of which none was calculated, is likely to be lower.", "In its magnetic order, a distortion strains the crystal by up to 0.5% and shifts atoms by up to 0.05 Å, which is averaged out in the structure that is given."]}, "run_times": {"this_calculation": ["r²SCAN single point with force-theorem magnetic anisotropy, stopped by an error, 3 runs (24 atoms, 128 k-points, spin-polarised): 96 s to 6.5 min each on 16 vCPUs (Intel Xeon), summing to 11 min."]}}